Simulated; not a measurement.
{"formula": "RbKZn2BiAs", "space_group": "P3m1", "property": "plasma frequency and Fermi velocity", "method": {"name": "r²SCAN+rVV10", "program": "The DFT code and BoltzTraP2 26.3.1", "known_error": "In our tests on 28 metals, its plasma frequencies missed the measured ones by 13% in the median and were mostly too high, most of all in the magnets Fe and FeSn, at 1.7 and 2.6 times the measured."}, "caution": "Some of these results are doubtful; see the notes after them.", "structure": {"cell": {"a": 4.455, "c": 10.608}, "sites": [["Rb", "1a", 0, 0, 0], ["K", "1a", 0, 0, 0.4764], ["Zn", "1b", "1/3", "2/3", 0.2484], ["Zn", "1c", "2/3", "1/3", 0.7201], ["Bi", "1b", "1/3", "2/3", 0.7334], ["As", "1c", "2/3", "1/3", 0.2468]], "relaxed_in": "r²SCAN+rVV10", "starting_structure": "a calculated one from the Open Quantum Materials Database"}, "values": {"plasma_frequency_eV": null, "rms_fermi_velocity_1e5_m_per_s": null, "resistivity_times_mean_free_path_1e-16_ohm_m2": null}, "ground_state": {"method": "r²SCAN+rVV10", "program": "dft", "energy_above_hull_meV_per_atom": 58, "magnetic_order": "none"}, "notes_on_the_results": {"notes": ["The sums over the Fermi surface are at 300 K, without spin–orbit coupling. The plasma frequency is Drude's, unscreened. All electrons are taken to have one mean free path λ, which isn't calculated. Correlations that make electrons heavier are left out. The figures below failed a check, so they are only a guide, and aren't given as values.", "The plasma frequency is 1.09 eV in the ab plane and 0.10 along c, with a root mean square of 0.89. The root-mean-square velocity is 4.21 × 10⁵ m/s. On their own k-mesh, these sums have 0.052 states per eV and atom at the Fermi level.", "The resistivity times λ is 218 × 10⁻¹⁶ Ω m² in the ab plane and 20000 along c, with a harmonic mean of 326. A product of over 999 isn't given as a value, since it is only rough, and the k-mesh's noise can make it far too low.", "These figures aren't settled: between the two densest k-meshes that were used, the lowest, the middle and the highest plasma frequency differ by 0.00, 0.07 and 0.07 eV, and their root mean square by 7%.", "A plasma frequency under 0.2 eV may be mostly the k-mesh's noise.", "These figures fail our check of the slopes at some points, where the interpolated ones are about 9% too shallow.", "The remaining notes are on the crystal's structure and ground state.", "The ground state's bands, in r²SCAN+rVV10, touch or overlap only slightly, and that functional can close a real gap."]}, "run_times": {"this_property": ["r²SCAN+rVV10 single point with band energies (6 atoms, 243 k-points, bands at 60 k-points): 45 s on 4 vCPUs (Intel Xeon).", "r²SCAN+rVV10 single point with band energies, 16 runs (6 atoms, 243 k-points): from 8 s (bands at 119 k-points) to 1.7 min (bands at 3,435 k-points) on 16 vCPUs, summing to 10 min.", "BoltzTraP2, band interpolation and Boltzmann transport, 5 runs (6 atoms, 4 bands): from 3 s (60 irreducible k-points) to 25 s (2,234 irreducible k-points) on 4 vCPUs (Intel Xeon), summing to 40 s.", "BoltzTraP2, band interpolation and Boltzmann transport, 2 runs (6 atoms, 4 bands): 2.3 min (6,341 irreducible k-points) and 14 min (13,742 irreducible k-points) on 32 vCPUs (Intel Xeon).", "Together these used 11 vCPU-hours."]}}